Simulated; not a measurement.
{"material": "amorphous SiO₂/largely crystalline HfO₂ with an oxide layer of 50% Ge and 50% Ti", "family": "dipole layers between amorphous silica and largely crystalline hafnia", "design": {"dopant": "Ge", "codopant": "Ti", "share": 50}, "added_cations_1e14_per_cm2": {"Ge": 3.63, "Ti": 3.63}, "method": "Learned potentials made this structure. NEP89 quenched the two films, and PET-MAD relaxed them, and then, with every mass set to 25 u, melted the middle of the stack at 5000 K, held it at 3200 K for 4.5 ps, cooled it to 1400 K in 9 ps and then to 100 K, and relaxed it. r²SCAN at 500 eV (PAW, Γ point, dipole correction) then relaxed it for up to 12 steps, towards 0.12 eV/Å. Atoms tagged 0 stayed where the potentials put them, and those tagged 2 moved as one body. The undoped stacks' and crystalline oxides' values were calculated beforehand in the DFT code, with the same PAW files. A threshold shift is the vacuum step of a blank, which is the same stack with a layer of HfO₂, less this stack's.", "check_against_measurements": "This method missed its check: for six elements, differences between mean shifts were 0.32 V off, where 0.25 was allowed and predicting no change gives 0.44. That supports a large change's direction, and not its size. The other quantities are unchecked. No measured shift was compared for Ge. Measured with Ti alone, in other stacks: about +0.25 V for 1 nm of its oxide (Maeng et al., Applied Physics Letters 96, 082905, 2010).", "limits": "There is no silicon channel, gate metal or fixed charge, and the layer was put at the interface by hand. The potentials have no explicit long-range electrostatics. PET-MAD's energies favour large dipoles more than r²SCAN's do, so it probably exaggerates differences between layers. The slab's free faces can set its gap. The melt's height is fixed by an assumed volume for each oxide, which the added thickness mostly repeats.", "note": "This is one small glass. Its step scatters from glass to glass by 0.6 to 1.2 V, depending on the layer, so only the mean of many is a prediction. A state's shares are as the DFT code divides it among the atoms, and another division would give other shares.", "zero_of_the_shifts": "The blank only adds HfO₂ to HfO₂, which should shift nothing, yet its vacuum step lies 0.26 ± 0.05 V from that of the stack with no layer, for an unknown cause. So the zero of these shifts is unsure by about that much, and those from the blank were mostly more negative than the measured ones. This layer's mean shift is negative from the blank and positive from the stack with no layer, so the calculation doesn't show which way it moves a threshold.", "threshold_shift_of_all_cells_V": {"mean": -0.12, "standard_error": 0.07, "cells": 124, "mean_from_the_stack_with_no_layer": 0.134}, "r2SCAN": {"vacuum_step_hafnia_less_silica_eV": -1.448, "slab_gap_eV": 1.664, "highest_filled_state_shares": {"O": 0.95, "Si": 0.01, "Hf": 0.03, "Ge": 0.01, "Ti": 0.0}, "lowest_empty_state_shares": {"O": 0.17, "Si": 0.02, "Hf": 0.0, "Ge": 0.0, "Ti": 0.81}, "threshold_shift_V": 0.681, "largest_force_left_eV_per_angstrom": 0.073, "dopants": {"Ge": {"effective_coordination_number": 3.94, "oxygen_bond_angstrom": 1.742, "share_of_its_oxygens_on_Si": 0.2, "share_of_its_oxygens_on_Hf": 0.6}, "Ti": {"effective_coordination_number": 3.94, "oxygen_bond_angstrom": 1.833, "share_of_its_oxygens_on_Si": 0.5, "share_of_its_oxygens_on_Hf": 0.38}}, "Si_O_Si_bridges": 41, "oxygens_on_one_Si": 14, "O_O_bonds": 0}, "structure_from_the_learned_potentials": {"cell_angstrom": [10.5, 10.5, 29.0], "elements": "O Si Si O O Si Si O O Si O O O O O O Si Si O O O O O Si O O O O O Si O O Si Si Si O O O O O Si O Si O O Si O Si O O O O O O Si Si Si O Si O Si O O O O O Si Si Si O O O O O Hf O O O O O Hf O Hf O Hf O O O O Hf O O O O O Hf O Hf Hf O Hf O O Hf Hf O O O O Hf O O Hf O O Hf Hf O Hf Hf O Hf Hf O O O Hf O O O O Hf O Hf O O Hf Hf O O O O O O O O O O Ge O O O Ge O O O Ge O Ti O Ti O O O Ti Ge O Ti", "tags": "100010010110110111110011000011111010011100101100100110011100101100100111222212212121221211222221122221211212112212211212111111212112211222111111111111111111111111111111", "positions_angstrom": [[3.104, 4.352, 9.831], [0.858, 0.258, 6.52], [0.683, 7.931, 6.172], [0.767, 7.976, 7.802], [4.76, 10.429, 14.916], [5.648, 7.048, 6.426], [1.409, 3.101, 6.585], [4.84, 8.295, 11.737], [6.904, 7.275, 5.374], [0.59, 10.495, 16.154], [1.147, 4.003, 15.146], [8.52, 2.298, 8.047], [3.85, 1.988, 9.241], [9.981, 9.549, 9.51], [2.857, 6.079, 7.892], [0.717, 0.434, 12.482], [1.724, 6.84, 12.284], [4.937, 0.956, 9.773], [8.91, 7.814, 10.938], [2.233, 8.972, 9.851], [10.346, 3.455, 6.327], [1.143, 9.414, 5.638], [0.745, 6.912, 15.508], [1.061, 2.012, 12.255], [4.306, 6.373, 5.77], [8.108, 4.556, 6.826], [7.948, 8.412, 7.459], [8.141, 2.042, 5.574], [10.308, 3.024, 12.433], [7.604, 2.571, 9.365], [1.199, 9.653, 14.866], [1.976, 6.483, 10.69], [5.282, 6.741, 11.296], [8.178, 8.204, 5.838], [8.582, 9.272, 10.292], [1.36, 10.481, 8.043], [1.685, 6.778, 5.644], [4.846, 10.05, 8.898], [7.142, 9.268, 9.496], [2.146, 2.348, 13.411], [8.206, 0.493, 6.128], [6.148, 6.028, 7.575], [8.962, 3.681, 11.821], [6.993, 0.261, 7.223], [2.904, 6.64, 13.439], [1.874, 2.573, 15.027], [1.627, 2.932, 8.172], [8.802, 3.104, 6.651], [1.704, 2.26, 10.772], [5.395, 8.51, 7.156], [6.852, 3.969, 9.077], [8.616, 2.698, 10.586], [6.769, 6.473, 10.82], [9.749, 0.4, 6.642], [2.838, 5.842, 6.298], [2.521, 2.868, 9.522], [8.356, 6.363, 10.541], [5.499, 1.606, 13.23], [6.639, 9.308, 7.891], [1.596, 1.596, 5.952], [0.618, 9.536, 13.344], [2.412, 4.269, 6.012], [4.838, 7.763, 15.424], [6.42, 1.53, 9.754], [9.667, 7.594, 5.648], [8.064, 9.692, 5.133], [2.987, 5.918, 9.524], [0.899, 9.18, 8.893], [7.376, 5.182, 8.143], [8.46, 6.062, 8.947], [9.182, 5.199, 11.268], [4.342, 6.847, 9.867], [4.51, 6.57, 22.056], [4.179, 8.319, 23.867], [3.031, 10.07, 23.441], [6.988, 4.82, 23.82], [8.066, 10.134, 18.721], [9.432, 8.322, 23.864], [7.031, 10.073, 21.861], [8.53, 1.29, 13.964], [0.367, 1.32, 22.334], [0.76, 1.53, 15.578], [5.624, 4.819, 22.342], [9.469, 10.471, 16.342], [3.034, 3.069, 23.438], [1.736, 4.825, 23.817], [4.979, 3.561, 17.928], [7.037, 6.564, 21.859], [0.7, 5.816, 12.977], [4.706, 10.141, 19.497], [4.507, 3.07, 22.048], [4.505, 10.072, 22.056], [9.758, 6.573, 22.051], [1.735, 1.32, 23.807], [9.432, 4.825, 23.867], [1.474, 10.097, 19.523], [4.978, 9.871, 17.613], [8.287, 6.57, 23.444], [5.622, 1.322, 22.345], [9.43, 1.316, 23.862], [8.285, 3.071, 23.449], [7.213, 9.35, 15.966], [1.782, 3.074, 21.854], [1.993, 3.12, 19.707], [4.799, 6.089, 14.36], [7.037, 3.07, 21.863], [0.04, 1.028, 20.178], [9.758, 3.074, 22.059], [7.501, 4.857, 18.844], [8.674, 1.933, 15.898], [9.751, 10.07, 22.046], [6.99, 8.32, 23.812], [9.364, 4.035, 18.665], [1.782, 10.067, 21.854], [1.786, 6.569, 21.854], [6.262, 3.299, 19.404], [6.306, 6.645, 19.389], [4.176, 1.324, 23.866], [5.206, 2.115, 15.207], [3.034, 6.569, 23.442], [9.769, 5.521, 17.454], [3.5, 4.872, 17.657], [2.602, 6.919, 19.884], [2.986, 4.807, 19.885], [0.308, 4.273, 20.075], [0.804, 8.254, 20.204], [0.372, 4.824, 22.34], [4.458, 6.526, 18.642], [1.738, 8.322, 23.811], [3.358, 5.407, 15.686], [5.715, 8.463, 20.244], [8.285, 10.069, 23.443], [6.988, 1.324, 23.822], [8.374, 0.671, 20.222], [3.166, 8.868, 19.665], [4.178, 4.816, 23.861], [0.371, 8.323, 22.336], [5.62, 8.321, 22.342], [6.751, 1.759, 16.351], [2.959, 1.062, 19.669], [5.592, 4.86, 20.353], [5.899, 1.24, 20.166], [1.889, 6.494, 18.118], [1.364, 10.203, 17.54], [7.266, 7.63, 18.026], [6.854, 6.213, 14.272], [8.463, 10.469, 11.357], [3.322, 2.391, 15.703], [7.316, 4.553, 14.297], [1.361, 8.423, 12.421], [6.741, 9.63, 13.182], [8.448, 3.868, 15.374], [8.359, 10.334, 13.105], [8.15, 2.45, 19.528], [4.883, 5.657, 12.35], [9.687, 2.589, 17.472], [8.233, 8.992, 17.36], [2.037, 3.542, 17.833], [3.984, 9.016, 10.203], [5.598, 4.056, 14.734], [0.288, 6.884, 17.244], [7.66, 3.799, 12.751], [9.826, 8.337, 17.606], [9.557, 9.137, 13.506], [5.182, 10.414, 13.06], [5.467, 9.219, 16.063], [4.364, 0.213, 11.163], [1.61, 5.66, 14.62]]}, "structure_after_r2SCAN": {"cell_angstrom": [10.5, 10.5, 29.0], "elements": "O Si Si O O Si Si O O Si O O O O O O Si Si O O O O O Si O O O O O Si O O Si Si Si O O O O O Si O Si O O Si O Si O O O O O O Si Si Si O Si O Si O O O O O Si Si Si O O O O O Hf O O O O O Hf O Hf O Hf O O O O Hf O O O O O Hf O Hf Hf O Hf O O Hf Hf O O O O Hf O O Hf O O Hf Hf O Hf Hf O Hf Hf O O O Hf O O O O Hf O Hf O O Hf Hf O O O O O O O O O O Ge O O O Ge O O O Ge O Ti O Ti O O O Ti Ge O Ti", "tags": "100010010110110111110011000011111010011100101100100110011100101100100111222212212121221211222221122221211212112212211212111111212112211222111111111111111111111111111111", "positions_angstrom": [[3.099, 4.319, 9.838], [0.858, 0.258, 6.52], [0.683, 7.931, 6.172], [0.767, 7.976, 7.802], [4.549, 10.442, 14.901], [5.648, 7.048, 6.426], [1.409, 3.101, 6.585], [4.834, 8.254, 11.707], [6.904, 7.275, 5.374], [0.415, 10.358, 16.051], [0.967, 3.902, 15.053], [8.52, 2.298, 8.047], [3.829, 1.961, 9.231], [9.978, 9.539, 9.518], [2.857, 6.079, 7.892], [0.64, 0.369, 12.41], [1.627, 6.776, 12.234], [4.922, 0.939, 9.762], [8.889, 7.788, 10.929], [2.24, 8.939, 9.836], [10.346, 3.455, 6.327], [1.143, 9.414, 5.638], [0.444, 6.747, 15.45], [1.004, 1.945, 12.218], [4.306, 6.373, 5.77], [8.108, 4.556, 6.826], [7.948, 8.412, 7.459], [8.141, 2.042, 5.574], [10.278, 2.982, 12.404], [7.589, 2.563, 9.364], [1.111, 9.55, 14.782], [1.917, 6.436, 10.644], [5.261, 6.695, 11.311], [8.178, 8.204, 5.838], [8.57, 9.245, 10.282], [1.36, 10.481, 8.043], [1.685, 6.778, 5.644], [4.832, 10.038, 8.892], [7.125, 9.239, 9.488], [2.08, 2.235, 13.398], [8.206, 0.493, 6.128], [6.148, 6.028, 7.575], [8.921, 3.667, 11.845], [6.993, 0.261, 7.223], [2.777, 6.535, 13.395], [1.743, 2.488, 14.996], [1.627, 2.932, 8.172], [8.802, 3.104, 6.651], [1.684, 2.211, 10.755], [5.395, 8.51, 7.156], [6.852, 3.969, 9.077], [8.533, 2.668, 10.633], [6.746, 6.43, 10.829], [9.749, 0.4, 6.642], [2.838, 5.842, 6.298], [2.507, 2.842, 9.522], [8.333, 6.338, 10.537], [5.424, 1.644, 13.298], [6.639, 9.308, 7.891], [1.596, 1.596, 5.952], [0.518, 9.467, 13.269], [2.412, 4.269, 6.012], [4.518, 7.731, 15.322], [6.398, 1.518, 9.72], [9.667, 7.594, 5.648], [8.064, 9.692, 5.133], [2.966, 5.881, 9.514], [0.899, 9.18, 8.893], [7.376, 5.182, 8.143], [8.448, 6.075, 8.938], [9.158, 5.152, 11.217], [4.319, 6.794, 9.88], [3.964, 6.29, 21.994], [3.634, 8.039, 23.805], [2.485, 9.79, 23.379], [6.443, 4.54, 23.759], [7.615, 9.718, 18.782], [8.887, 8.043, 23.802], [6.485, 9.793, 21.8], [8.414, 1.311, 13.883], [-0.178, 1.04, 22.273], [0.718, 1.412, 15.596], [5.078, 4.539, 22.281], [9.314, 10.382, 16.104], [2.488, 2.789, 23.377], [1.19, 4.545, 23.755], [4.658, 3.351, 17.812], [6.491, 6.284, 21.798], [0.577, 5.761, 12.901], [4.163, 9.886, 19.468], [3.961, 2.79, 21.986], [3.96, 9.792, 21.995], [9.213, 6.293, 21.989], [1.189, 1.04, 23.745], [8.886, 4.545, 23.806], [0.954, 9.801, 19.467], [4.536, 9.7, 17.59], [7.741, 6.29, 23.382], [5.076, 1.042, 22.284], [8.884, 1.036, 23.801], [7.74, 2.791, 23.387], [6.86, 9.174, 16.06], [1.236, 2.794, 21.793], [1.491, 2.849, 19.636], [4.638, 6.0, 14.377], [6.492, 2.79, 21.801], [-0.481, 0.725, 20.134], [9.212, 2.794, 21.997], [7.065, 4.605, 18.932], [8.499, 1.748, 15.893], [9.206, 9.79, 21.984], [6.445, 8.04, 23.751], [8.915, 3.825, 18.612], [1.236, 9.787, 21.792], [1.24, 6.289, 21.793], [5.837, 3.008, 19.36], [5.782, 6.33, 19.458], [3.63, 1.044, 23.805], [5.061, 2.103, 15.283], [2.488, 6.289, 23.38], [9.326, 5.336, 17.417], [3.106, 4.598, 17.586], [2.1, 6.616, 19.828], [2.491, 4.515, 19.846], [-0.188, 4.04, 20.031], [0.259, 7.976, 20.132], [-0.173, 4.544, 22.278], [3.958, 6.245, 18.658], [1.193, 8.042, 23.749], [3.145, 5.317, 15.664], [5.202, 8.189, 20.197], [7.74, 9.789, 23.381], [6.442, 1.044, 23.76], [7.871, 0.388, 20.184], [2.65, 8.581, 19.628], [3.633, 4.536, 23.8], [-0.174, 8.044, 22.274], [5.074, 8.041, 22.281], [6.581, 1.61, 16.393], [2.447, 0.78, 19.642], [5.058, 4.537, 20.298], [5.402, 0.97, 20.112], [1.422, 6.214, 18.057], [1.029, 9.916, 17.483], [6.757, 7.191, 18.007], [6.704, 6.178, 14.422], [8.393, 10.441, 11.332], [3.175, 2.449, 15.72], [7.21, 4.525, 14.374], [1.267, 8.356, 12.354], [6.642, 9.66, 13.209], [8.251, 3.736, 15.468], [8.275, 10.325, 13.075], [7.697, 2.14, 19.4], [4.84, 5.621, 12.366], [9.468, 2.368, 17.52], [7.684, 8.54, 17.452], [1.671, 3.266, 17.774], [3.998, 8.962, 10.179], [5.48, 3.999, 14.747], [-0.137, 6.68, 17.153], [7.659, 3.876, 12.808], [9.354, 8.141, 17.466], [9.453, 9.095, 13.433], [5.094, 10.474, 13.066], [5.106, 9.162, 16.03], [4.379, 0.19, 11.152], [1.429, 5.572, 14.568]]}, "run_times": ["melt and quench of 2 cells with the learned potential PET-MAD, 64 runs (168 atoms): 2,103 to 5,665 s each on 4 vCPUs (AMD EPYC, Intel Xeon).", "r²SCAN relaxation, 126 runs (168 atoms): 106 to 608 s each on 16 vCPUs (AMD EPYC, Intel Xeon).", "HSE06 single point, 4 runs (168 atoms): 455 to 755 s each on 16 vCPUs (AMD EPYC)."]}